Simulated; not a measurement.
{"formula": "Rb2RuCl5F", "space_group": "I4mm", "property": "altermagnetism and spin splitting", "method": {"name": "r²SCAN+rVV10", "program": "dft", "known_error": "Its classing of a given order agreed with a second analysis for all 137 antiferromagnets in our tests, so it is as sure as the calculated order and structure."}, "notes": ["In the calculated order, spins are opposed in all of the Ru–Ru pairs at 6.81 Å and in none at 7.03 Å. The real crystal's pattern can be another.", "The remaining notes are on the crystal's structure and ground state.", "Without a U, the gap in r²SCAN+rVV10 of a compound with moments on an open d shell can be several times too narrow.", "r²SCAN+rVV10 can choose the wrong magnetic order, or give one to a crystal that really has none."], "caution": "The crystal's structure or ground state is in some doubt; see the notes after the results.", "structure": {"cell": {"a": 7.026, "c": 9.302}, "sites": [["Rb", "4b", 0, 0.5, 0], ["Ru", "2a", 0, 0, 0.2476], ["Cl", "2a", 0, 0, 0.0023], ["Cl", "8c", 0.2368, 0.2368, 0.2505], ["F", "2a", 0, 0, 0.4518]], "relaxed_in": "r²SCAN+rVV10", "starting_structure": "a calculated one from the Alexandria database"}, "values": {"is_altermagnet": false, "largest_spin_moment_within_a_sphere_μB": 1.11}, "ground_state": {"method": "r²SCAN+rVV10", "program": "dft", "energy_above_hull_meV_per_atom": 12, "magnetic_order": "antiferromagnetic"}, "notes_on_the_results": {"notes": ["It isn't an altermagnet, since a translation takes one spin's atoms to the other's, which makes the two spins' bands the same at every k-point. None of the orders that were searched is one.", "The remaining notes are on the crystal's structure and ground state.", "The ground state leaves out spin–orbit coupling, which is strong on Ru, and can change or remove the moments, and with them the order and any gap."]}}